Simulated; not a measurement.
{"material": "LaTl", "space_group": "Pm-3m (221)", "method": "Plane-wave PAW DFT in our DFT code, on a perfect, fully ordered crystal, which may really be disordered, or stable only at another pressure or temperature. The main method, r²SCAN, relaxed it at 0 K within its space group, and searched its primitive cell for a lower electronic or magnetic state. Its Fermi surface is in r²SCAN, PBEsol, LAK (the meta-GGA of Lebeda, Aschebrock and Kümmel), HSE06 and r²SCAN with spin–orbit coupling, all from that structure and any moments, with no further search. Spin–orbit coupling is left out unless it's named. The interpolated bands were cut into sheets at a row of energies, for a thermal mean at 295 K, and Chambers's formula was summed over the electrons' semiclassical orbits on them, without magnetic breakdown. Except in any section on phonons, the scattering isn't calculated. Every state is assumed to have either the same mean free path λ or the same relaxation time, whose size then cancels from the weak-field Hall coefficient.", "definitions": "The Hall tensor R is that of E = (R B) × J, and is negative for electrons. Its mean is a third of its trace. The Hall density is 1/|eR|, from that mean, and counts the carriers only for a single round pocket. ρλ is the resistivity times an equal path, and its mean is that of the mean conductivity. The Hall mobility is the size of the mean R over the mean resistivity, so in an anisotropic metal it mixes directions. It's left out where the anisotropy is extreme, or puts it above the mobility for every choice of axes. The ballistic conductance is per area of the named plane. x lies along a, y in the plane of a and b, and z at right angles to both.", "tests": "Our tests, as shares of a Hall tensor's largest component (or of 0.5e-10 m³/C, if that is more), for assumed scattering: in the main method, finer meshes and sheets moved about 4,000 metals' tensors at 0 K by a median 0.3%, about one in 100 by over 10%, and the worst by 56%. Our own sum over the triangles stands in for the orbits where the usual sheets failed, where ρλ differs over tenfold between directions, or where the tensors at 0 and 295 K lie very far apart. In PBEsol, VASP with BoltzTraP2 repeated 131 cells of up to 8 atoms within a median 2.5% for equal paths and 5% for equal times, though a tenth were over about 20% off, and the worst 73%. The finer settings moved the mean transverse magnetoresistance at 100 T nm by a median 0.3% of itself and up to 20%, where it's over 0.001%. HSE06's k-mesh is twice as coarse as the others', and neither it nor the phonons' meshes were tested.", "lab_check": "Our Hall coefficients missed their lab check, which was fixed beforehand for equal paths. In 15 nonmagnetic compounds at room temperature, two of them silicides and none an aluminide, the main method's differed from the measured ones by a median 59%, with one sign wrong, and 5 of 14 elements' signs were wrong too. For equal times the compounds' differed by 57%, with no sign wrong. With the phonons' own scattering they differed by 39%, with no sign wrong, in the 14 that gave a value. Most of the measurements are of films or were read off figures, and three doubtful ones were left out. Other studies of three of our worst misses, which we looked for only afterwards, differ from those used by up to tenfold and lie nearer to ours, so these figures may overstate our errors up to twofold.", "series": ["The La–Tl system: Hall coefficients", "Crystals in Pm-3m with 1 Tl and 1 X in the primitive cell: Hall coefficients", "Crystals in Pm-3m with 1 La and 1 X in the primitive cell: Hall coefficients"], "doubts": ["Some of these results are doubtful; see the notes after them."], "with_the_phonons'_scattering": {"method": "The linearised Boltzmann equation was solved at 295 K, at each functional's own 0 K lattice and without spin–orbit coupling, with harmonic phonons and their couplings from density-functional perturbation theory. It leaves out thermal expansion, anharmonicity, defects and all other scattering. The mean free path is ρλ over the resistivity, averaged over three axes.", "by_method": {"r²SCAN": {"Hall_coefficient_1e-10_m3_C": -9.07, "resistivity_uohm_cm": 57.5, "mean_free_path_nm": 4.25, "Hall_mobility_cm2_V_s": 16.0, "cell_lengths_A": [3.977, 3.977, 3.977]}, "PBEsol": {"Hall_coefficient_1e-10_m3_C": -10.6, "resistivity_uohm_cm": 66.3, "mean_free_path_nm": 3.27, "Hall_mobility_cm2_V_s": 16.0, "cell_lengths_A": [3.919, 3.919, 3.919]}, "RPBE": {"Hall_coefficient_1e-10_m3_C": -9.66, "resistivity_uohm_cm": 50.4, "mean_free_path_nm": 4.52, "Hall_mobility_cm2_V_s": 19.0, "cell_lengths_A": [4.042, 4.042, 4.042]}}, "the_resistivity's_lab_check": "This method missed its lab check. At room temperature the main method differed from the measured phonon-limited resistivities of 10 compounds by a factor of 1.6 on average (7 too low). Studies of one compound can differ by 70%. It differed from 16 less certain values, most of which include defects' resistance, by a factor of 1.9 on average (15 too low)."}, "Hall_coefficient_at_295_K_for_assumed_scattering_1e-10_m3_C": {"r²SCAN": {"equal_mean_free_paths": 0.501, "equal_relaxation_times": -10.7}, "PBEsol": {"equal_mean_free_paths": -0.212, "equal_relaxation_times": -12.2}, "LAK": {"equal_mean_free_paths": 3.45, "equal_relaxation_times": -9.51}, "HSE06": {"equal_mean_free_paths": 0.602, "equal_relaxation_times": -11.0}, "r²SCAN with spin–orbit coupling": {"equal_mean_free_paths": 3.06, "equal_relaxation_times": -11.3}}, "its_mean_for_equal_paths": {"sign": "The methods disagree on its sign.", "range_across_methods_1e-10_m3_C": 3.66, "as_percent_of_their_mean_size": 230.0, "equal_times_give_the_opposite_sign_in": ["r²SCAN", "LAK", "HSE06", "r²SCAN with spin–orbit coupling"]}, "from_that_mean": {"PBEsol": {"sign": "as of electrons", "Hall_density_1e22_per_cm3": 29.4, "Hall_density_per_atom": 9.25, "Hall_mobility_for_each_nm_of_path_cm2_V_s": 0.0956}}, "by_band_in_r²SCAN_for_equal_paths": {"about": "The bands near the Fermi level, upwards in energy, but for those with next to no part. Two that a screw axis sticks together on a face of the zone count as one.", "bands": [{"percent_of_the_conductivity": 59.0, "part_of_the_mean_Hall_coefficient_1e-10_m3_C": 7.04}, {"percent_of_the_conductivity": 41.0, "part_of_the_mean_Hall_coefficient_1e-10_m3_C": -6.54}]}, "magnetoresistance": {"about": "The rise of the resistivity in a field, in % and to no finer than 0.001, for equal paths. It depends only on the field times the path. A mean is over fields and currents along x, y and z. These values have no lab check.", "transverse_mean": {"r²SCAN": {"100 T nm": 0.94, "1000 T nm": 31.0}, "PBEsol": {"100 T nm": 1.1, "1000 T nm": 41.0}, "LAK": {"100 T nm": 0.62, "1000 T nm": 27.0}, "HSE06": {"100 T nm": 0.88, "1000 T nm": 30.0}, "r²SCAN with spin–orbit coupling": {"100 T nm": 0.68, "1000 T nm": 26.0}}, "longitudinal_mean": {"r²SCAN": {"100 T nm": 0.35, "1000 T nm": 8.3}, "PBEsol": {"100 T nm": 0.51, "1000 T nm": 15.0}, "LAK": {"100 T nm": 0.24, "1000 T nm": 7.5}, "HSE06": {"100 T nm": 0.3, "1000 T nm": 6.7}, "r²SCAN with spin–orbit coupling": {"100 T nm": 0.24, "1000 T nm": 5.4}}}, "Fermi_surface": {"r²SCAN": {"rho_lambda_1e-16_ohm_m2": 24.5, "mean_speed_1e5_m_s": 6.31, "ballistic_conductance_1e15_S_m2": {"(001)": 0.3, "(110)": 0.309, "(111)": 0.298}}, "PBEsol": {"rho_lambda_1e-16_ohm_m2": 22.2, "mean_speed_1e5_m_s": 5.54, "ballistic_conductance_1e15_S_m2": {"(001)": 0.334, "(110)": 0.341, "(111)": 0.328}}, "LAK": {"rho_lambda_1e-16_ohm_m2": 25.8, "mean_speed_1e5_m_s": 6.67, "ballistic_conductance_1e15_S_m2": {"(001)": 0.286, "(110)": 0.293, "(111)": 0.283}}, "HSE06": {"rho_lambda_1e-16_ohm_m2": 26.6, "mean_speed_1e5_m_s": 7.55, "ballistic_conductance_1e15_S_m2": {"(001)": 0.275, "(110)": 0.284, "(111)": 0.277}}, "r²SCAN with spin–orbit coupling": {"rho_lambda_1e-16_ohm_m2": 26.7, "mean_speed_1e5_m_s": 6.09, "ballistic_conductance_1e15_S_m2": {"(001)": 0.274, "(110)": 0.284, "(111)": 0.273}}}, "at_0_K": {"Hall_coefficient_1e-10_m3_C": {"r²SCAN": {"equal_mean_free_paths": 0.402, "equal_relaxation_times": -10.8}}, "largest_change_of_a_component_with_finer_meshes_and_sheets_in_r²SCAN": {"equal_mean_free_paths": {"1e-10_m3_C": 0.008, "percent_of_the_largest_component": 2.0}, "equal_relaxation_times": {"1e-10_m3_C": 0.004, "percent_of_the_largest_component": 0.0}}}, "second_code": {"method": "VASP 6.6.1's PBEsol bands on the same structure, interpolated by BoltzTraP2 and summed at 295 K by our own code. That interpolation converges slowly where bands cross, so its values on a coarser mesh are given too.", "Hall_coefficient_1e-10_m3_C_from_2600_distinct_k_points": {"equal_mean_free_paths": -0.227, "equal_relaxation_times": -12.2}, "Hall_coefficient_1e-10_m3_C_from_1140_distinct_k_points": {"equal_mean_free_paths": -0.226, "equal_relaxation_times": -12.1}, "largest_difference_from_dft's_PBEsol_as_percent_of_its_largest_component": {"equal_mean_free_paths": 6.9, "equal_relaxation_times": 0.0}}, "copper_calculated_likewise": {"Hall_coefficient_at_295_K_1e-10_m3_C": {"with_the_phonons'_scattering": {"r²SCAN": -0.399, "PBEsol": -0.389, "RPBE": -0.477}, "equal_mean_free_paths": {"r²SCAN": -0.357, "PBEsol": -0.358, "LAK": -0.35, "HSE06": -0.375}, "equal_relaxation_times": {"r²SCAN": -0.452, "PBEsol": -0.453, "LAK": -0.444, "HSE06": -0.472}}, "transverse_magnetoresistance_at_100_T_nm_percent": {"r²SCAN": 0.027, "PBEsol": 0.027, "LAK": 0.027, "HSE06": 0.028}}, "structure_in_r²SCAN": {"conventional_cell": {"lengths_A": [3.9772, 3.9772, 3.9772], "angles_deg": [90.0, 90.0, 90.0]}, "primitive_vectors_A": [[3.9772, 0.0, 0.0], [0.0, 3.9772, 0.0], [0.0, 0.0, 3.9772]], "fractional_sites": [["La", 0.0, 0.0, 0.0], ["Tl", 0.5, 0.5, 0.5]]}, "notes_on_the_results": {"doubts": ["The mean Hall coefficient's sign depends on the scattering: r²SCAN's for equal paths is the opposite of that for equal times and the phonons' own scattering in r²SCAN, PBEsol and RPBE, and so may be wrong.", "In r²SCAN its bands' parts of the mean Hall coefficient for equal paths nearly cancel, so unequal scattering could change even its sign."]}, "run_times": ["r²SCAN relaxation of the crystal, with a search for lower electronic states, in our DFT code (2 atoms): 16 s on 32 vCPUs (AMD EPYC).", "r²SCAN Fermi sheets at 295 K, with their orbits in a magnetic field, in our DFT code (2 atoms): 32 s on 16 vCPUs (Intel Xeon).", "r²SCAN Fermi sheets at 0 K, with their orbits in a magnetic field, in our DFT code, 2 runs (2 atoms): 5 to 10 s each on 16 vCPUs (AMD EPYC).", "PBEsol Fermi sheets at 295 K, with their orbits in a magnetic field, in our DFT code (2 atoms): 45 s on 16 vCPUs (Intel Xeon).", "LAK Fermi sheets at 295 K, with their orbits in a magnetic field, in our DFT code (2 atoms): 49 s on 16 vCPUs (Intel Xeon).", "HSE06 Fermi sheets at 295 K, with their orbits in a magnetic field, in our DFT code (2 atoms): 22 s on 16 vCPUs (Intel Xeon).", "r²SCAN with spin–orbit coupling Fermi sheets at 295 K, with their orbits in a magnetic field, in our DFT code (2 atoms): 36 s on 16 vCPUs (AMD EPYC).", "r²SCAN phonons and their Hall coefficient, in our DFT code (2 atoms): 226 s on 32 vCPUs (Intel Xeon).", "PBEsol relaxation of the crystal, with a search for lower electronic states, in our DFT code (2 atoms): 11 s on 32 vCPUs (AMD EPYC).", "PBEsol phonons and their Hall coefficient, in our DFT code (2 atoms): 340 s on 32 vCPUs (AMD EPYC 9755).", "RPBE relaxation of the crystal, with a search for lower electronic states, in our DFT code (2 atoms): 23 s on 32 vCPUs (AMD EPYC 9755).", "RPBE phonons and their Hall coefficient, in our DFT code (2 atoms): 186 s on 32 vCPUs (Intel Xeon)."]}